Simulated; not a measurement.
{"formula": "Rb2AgBrCl3", "space_group": "Amm2", "property": "electric field gradients and quadrupole couplings", "method": {"name": "r²SCAN+rVV10", "program": "dft", "known_error": "In our tests on 74 crystals, none a known magnet or with a U, 83 quadrupole couplings lay typically 10% from the measured ones, but small ones can be far off, and in four salts with nearly degenerate d orbitals Fe's Mössbauer splittings were mostly 1.6 to 3 times too large."}, "notes": ["The gradients are for atoms at rest. Vzz is the tensor's principal value of largest size. A coupling is the size of eQVzz/h, for the isotope's tabulated quadrupole moment Q (Stone, IAEA, INDC(NDS)-0833, 2021). A site's number counts its element's sites in the structure's order.", "The gradients are those of the magnetic state, whose order, uneven filling of the orbitals or slight distortion can give a site a gradient or an asymmetry that the structure's symmetry forbids. Where it makes a site's atoms differ, the largest is given. An NQR line leaves out the hyperfine field of that order, which would split it.", "The remaining notes are on the crystal's structure and ground state.", "Without a U, the gap in r²SCAN+rVV10 of a compound with moments on an open d shell can be several times too narrow.", "r²SCAN+rVV10 can choose the wrong magnetic order, or give one to a crystal that really has none."], "structure": {"cell": {"a": 4.204, "b": 10.802, "c": 10.275}, "sites": [["Rb", "4d", 0, 0.2394, 0], ["Ag", "2b", 0.5, 0, 0.2535], ["Br", "2b", 0.5, 0, 0.5029], ["Cl", "2b", 0.5, 0, 0.0138], ["Cl", "4e", 0.5, 0.2258, 0.2521]], "relaxed_in": "r²SCAN+rVV10", "starting_structure": "a calculated one from the Open Quantum Materials Database"}, "values": {"sites": {"Rb": {"Vzz_1e21_V_per_m2": 0.58, "asymmetry": 0.61, "isotope": "87Rb", "quadrupole_coupling_size_MHz": 1.89, "highest_NQR_line_MHz": 1.0}, "Ag": {"Vzz_1e21_V_per_m2": 6.35, "asymmetry": 0.12}, "Br": {"Vzz_1e21_V_per_m2": 35.5, "asymmetry": 0.08, "isotope": "79Br", "quadrupole_coupling_size_MHz": 265, "highest_NQR_line_MHz": 133}, "Cl1": {"Vzz_1e21_V_per_m2": 13.5, "asymmetry": 0.16, "Vzz_axis": "along c (towards a neighbouring Ag)", "isotope": "35Cl", "quadrupole_coupling_size_MHz": 26.7, "highest_NQR_line_MHz": 13.4}, "Cl2": {"Vzz_1e21_V_per_m2": 14.6, "asymmetry": 0.15, "Vzz_axis": "along b (towards a neighbouring Ag)", "isotope": "35Cl", "quadrupole_coupling_size_MHz": 28.9, "highest_NQR_line_MHz": 14.5}}}, "ground_state": {"method": "r²SCAN+rVV10", "program": "dft", "energy_above_hull_meV_per_atom": 52, "magnetic_order": "antiferromagnetic"}, "notes_on_the_results": {"notes": ["By Löwdin's projections, Cl1's p orbital along the axis of Vzz holds 1.73 electrons, and the two across it 1.95 each on average; Cl2's p orbital along the axis of Vzz holds 1.72 electrons, and the two across it 1.95 each on average. These counts move charge from anions to cations, so they compare only between sites with like neighbours, and to about 0.03 electron. In our tests such counts followed large changes of a gradient, but not always those of about 10%."]}, "run_times": {"this_property": ["r²SCAN+rVV10 single point with electric field gradients (14 atoms, 96 k-points, spin-polarised): 73 s on 16 vCPUs (Intel Xeon).", "r²SCAN+rVV10 single point (14 atoms, 96 k-points, spin-polarised): 62 s on 16 vCPUs (Intel Xeon).", "Together these used 36 vCPU-minutes."]}}